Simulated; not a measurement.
{"material": "amorphous SiO₂/largely crystalline HfO₂ with an oxide layer of 75% W and 25% Ge", "family": "dipole layers between amorphous silica and largely crystalline hafnia", "design": {"dopant": "W", "codopant": "Ge", "share": 25}, "added_cations_1e14_per_cm2": {"Ge": 1.81, "W": 5.44}, "method": "Learned potentials made this structure. NEP89 quenched the two films, and PET-MAD relaxed them, and then, with every mass set to 25 u, melted the middle of the stack at 5000 K, held it at 3200 K for 4.5 ps, cooled it to 1400 K in 9 ps and then to 100 K, and relaxed it. r²SCAN at 500 eV (PAW, Γ point, dipole correction) then relaxed it for up to 12 steps, towards 0.12 eV/Å. Atoms tagged 0 stayed where the potentials put them, and those tagged 2 moved as one body. The undoped stacks' and crystalline oxides' values were calculated beforehand in the DFT code, with the same PAW files. A threshold shift is the vacuum step of a blank, which is the same stack with a layer of HfO₂, less this stack's.", "check_against_measurements": "This method missed its check: for six elements, differences between mean shifts were 0.32 V off, where 0.25 was allowed and predicting no change gives 0.44. That supports a large change's direction, and not its size. The other quantities are unchecked. No measured shift was compared for Ge. No measured shift was compared for W.", "limits": "There is no silicon channel, gate metal or fixed charge, and the layer was put at the interface by hand. The potentials have no explicit long-range electrostatics. PET-MAD's energies favour large dipoles more than r²SCAN's do, so it probably exaggerates differences between layers. The slab's free faces can set its gap. The melt's height is fixed by an assumed volume for each oxide, which the added thickness mostly repeats.", "note": "This is one small glass. Its step scatters from glass to glass by 0.6 to 1.2 V, depending on the layer, so only the mean of many is a prediction. A state's shares are as the DFT code divides it among the atoms, and another division would give other shares.", "zero_of_the_shifts": "The blank only adds HfO₂ to HfO₂, which should shift nothing, yet its vacuum step lies 0.26 ± 0.05 V from that of the stack with no layer, for an unknown cause. So the zero of these shifts is unsure by about that much, and those from the blank were mostly more negative than the measured ones.", "threshold_shift_of_all_cells_V": {"mean": -0.291, "standard_error": 0.09, "cells": 120, "mean_from_the_stack_with_no_layer": -0.028}, "r2SCAN": {"vacuum_step_hafnia_less_silica_eV": -0.701, "slab_gap_eV": 2.189, "highest_filled_state_shares": {"O": 0.95, "Si": 0.0, "Hf": 0.02, "W": 0.02, "Ge": 0.01}, "lowest_empty_state_shares": {"O": 0.37, "Si": 0.01, "Hf": 0.0, "W": 0.6, "Ge": 0.01}, "threshold_shift_V": -1.124, "largest_force_left_eV_per_angstrom": 0.116, "dopants": {"Ge": {"effective_coordination_number": 3.97, "oxygen_bond_angstrom": 1.757, "share_of_its_oxygens_on_Si": 0.5, "share_of_its_oxygens_on_Hf": 0.25}, "W": {"effective_coordination_number": 4.63, "oxygen_bond_angstrom": 1.839, "share_of_its_oxygens_on_Si": 0.23, "share_of_its_oxygens_on_Hf": 0.38}}, "Si_O_Si_bridges": 43, "oxygens_on_one_Si": 10, "O_O_bonds": 0}, "structure_from_the_learned_potentials": {"cell_angstrom": [10.5, 10.5, 30.0], "elements": "O Si O O O O O O Si Si O O O Si O O O Si O O Si O O O Si Si O Si Si Si Si O O O O O O Si Si O Si O Si O O O O O Si Si O O O Si O O O Si O O Si O Si O O Si Si O O O O O Hf O O O Hf O O O O O O O O O Hf O Hf O O O O O O O Hf O O O O O Hf O Hf O O O Hf O Hf Hf Hf O O O Hf O Hf Hf O O O Hf Hf O Hf O Hf O O Hf O O O Hf O Hf Hf Hf O Hf O O O O W O W O O O O W O Ge O O O Ge O O O O W O O O W O W O O O", "tags": "110000110001111101010001101100011000100010010101110001001001010101101000212111222211222212122122111221111212222212121111211221222122111112122111111111111111111111111111111111", "positions_angstrom": [[2.023, 3.094, 12.108], [0.625, 1.383, 9.142], [7.84, 9.416, 5.584], [8.157, 5.403, 7.373], [1.144, 0.239, 5.831], [3.814, 4.537, 5.571], [7.922, 9.212, 9.934], [6.563, 0.871, 9.707], [5.002, 1.686, 6.106], [2.759, 5.348, 6.534], [5.724, 2.92, 5.36], [5.074, 2.957, 9.976], [4.156, 9.694, 13.747], [4.782, 0.643, 14.155], [6.554, 8.461, 12.917], [5.537, 8.885, 10.337], [7.448, 3.324, 8.882], [7.98, 5.384, 11.146], [1.737, 1.59, 7.953], [3.84, 1.785, 13.485], [8.158, 5.497, 5.746], [0.932, 2.723, 5.633], [3.029, 6.828, 5.952], [8.893, 5.133, 9.821], [9.002, 9.224, 11.192], [9.995, 9.21, 8.636], [10.234, 8.8, 10.22], [3.31, 3.239, 13.069], [6.322, 9.556, 6.15], [4.019, 7.942, 6.568], [8.679, 4.283, 8.424], [7.112, 6.77, 11.064], [8.927, 5.213, 12.464], [1.177, 5.092, 6.433], [6.14, 9.698, 7.768], [0.122, 8.522, 5.588], [3.144, 2.855, 17.182], [4.744, 5.787, 8.43], [5.435, 4.437, 5.815], [9.903, 0.354, 8.686], [5.935, 7.814, 11.501], [5.652, 0.36, 5.49], [0.051, 3.935, 6.21], [6.839, 4.25, 11.41], [9.838, 3.474, 7.605], [5.057, 5.554, 9.986], [8.956, 8.503, 7.624], [1.164, 0.934, 10.677], [0.795, 2.434, 11.298], [6.186, 2.281, 9.006], [4.578, 7.365, 8.004], [5.369, 8.294, 5.736], [9.338, 4.465, 5.257], [7.998, 8.245, 13.707], [8.583, 6.984, 5.346], [2.973, 9.179, 6.477], [0.299, 2.892, 9.79], [1.333, 9.26, 6.434], [5.412, 1.902, 7.651], [4.363, 4.144, 12.236], [9.041, 8.372, 6.002], [6.219, 0.815, 13.412], [1.845, 1.586, 6.333], [9.015, 8.133, 12.425], [5.596, 4.886, 7.377], [5.293, 4.226, 10.934], [6.511, 9.792, 9.37], [3.397, 1.702, 5.923], [8.727, 0.165, 11.936], [3.217, 5.222, 8.116], [0.969, 8.95, 7.991], [6.674, 5.241, 5.116], [6.529, 7.743, 24.458], [8.922, 9.757, 17.659], [10.485, 6.004, 24.831], [7.665, 4.414, 14.674], [8.109, 9.307, 19.44], [4.195, 2.373, 21.094], [2.427, 9.501, 24.878], [5.232, 9.492, 24.827], [2.746, 4.245, 23.054], [0.026, 4.256, 22.868], [4.135, 9.514, 21.019], [6.726, 2.552, 21.113], [2.428, 5.995, 24.872], [8.002, 0.746, 23.067], [6.528, 0.744, 24.454], [7.674, 9.497, 24.884], [0.381, 4.222, 20.797], [0.032, 0.747, 22.871], [4.727, 0.882, 15.774], [10.478, 2.508, 24.822], [2.752, 0.746, 23.063], [1.444, 5.961, 21.03], [5.282, 7.737, 22.869], [8.004, 7.75, 23.073], [2.811, 9.313, 19.5], [1.721, 7.631, 19.212], [6.193, 9.693, 17.89], [5.275, 4.242, 22.861], [2.422, 2.5, 24.873], [9.956, 1.214, 19.004], [5.751, 0.834, 20.72], [9.374, 7.625, 19.286], [2.987, 2.565, 19.412], [0.034, 7.762, 22.878], [1.745, 4.205, 19.201], [7.998, 4.252, 23.061], [3.866, 5.994, 23.344], [7.669, 2.497, 24.873], [9.116, 6.0, 23.357], [1.278, 4.249, 24.451], [2.848, 5.884, 19.518], [5.281, 0.739, 22.866], [9.374, 9.567, 21.076], [5.231, 5.988, 24.823], [5.57, 7.693, 20.802], [8.572, 2.757, 17.6], [0.253, 7.685, 20.748], [8.169, 5.942, 19.495], [5.227, 2.495, 24.82], [5.246, 8.53, 15.687], [4.12, 6.023, 21.21], [1.284, 7.75, 24.461], [1.278, 0.749, 24.456], [1.362, 9.449, 20.953], [3.867, 9.496, 23.35], [7.674, 5.993, 24.882], [9.112, 2.501, 23.348], [4.915, 1.353, 18.704], [10.484, 9.508, 24.842], [3.862, 2.496, 23.343], [6.814, 7.665, 19.028], [6.973, 4.26, 19.274], [6.622, 9.438, 20.939], [8.267, 2.698, 19.614], [6.715, 6.035, 21.009], [6.524, 4.244, 24.449], [0.431, 0.777, 20.714], [9.12, 9.5, 23.362], [2.752, 7.748, 23.066], [5.585, 4.263, 20.759], [9.492, 2.486, 21.249], [9.377, 6.036, 21.263], [2.885, 7.307, 14.479], [3.028, 4.04, 14.492], [5.178, 8.21, 17.509], [8.522, 2.041, 14.118], [3.677, 4.221, 16.234], [3.062, 5.605, 17.113], [10.024, 2.766, 12.24], [9.518, 4.393, 19.379], [1.527, 2.478, 20.955], [6.925, 5.703, 15.748], [8.287, 9.642, 14.474], [7.934, 0.547, 13.485], [7.987, 5.706, 17.146], [3.598, 9.125, 17.54], [4.536, 7.318, 12.172], [5.751, 0.832, 17.208], [5.454, 6.322, 14.517], [10.284, 1.127, 15.987], [7.904, 7.07, 14.813], [7.418, 0.813, 19.443], [4.43, 7.819, 14.034], [7.288, 1.019, 16.417], [4.309, 7.505, 19.167], [5.647, 6.499, 17.026], [9.091, 1.045, 17.202], [10.448, 4.101, 14.649], [9.169, 3.716, 13.629], [2.147, 0.685, 19.251], [4.242, 4.295, 19.286], [5.48, 4.203, 16.144]]}, "structure_after_r2SCAN": {"cell_angstrom": [10.5, 10.5, 30.0], "elements": "O Si O O O O O O Si Si O O O Si O O O Si O O Si O O O Si Si O Si Si Si Si O O O O O O Si Si O Si O Si O O O O O Si Si O O O Si O O O Si O O Si O Si O O Si Si O O O O O Hf O O O Hf O O O O O O O O O Hf O Hf O O O O O O O Hf O O O O O Hf O Hf O O O Hf O Hf Hf Hf O O O Hf O Hf Hf O O O Hf Hf O Hf O Hf O O Hf O O O Hf O Hf Hf Hf O Hf O O O O W O W O O O O W O Ge O O O Ge O O O O W O O O W O W O O O", "tags": "110000110001111101010001101100011000100010010101110001001001010101101000212111222211222212122122111221111212222212121111211221222122111112122111111111111111111111111111111111", "positions_angstrom": [[2.079, 3.212, 11.93], [0.624, 1.384, 9.136], [7.84, 9.416, 5.584], [8.157, 5.403, 7.373], [1.144, 0.239, 5.831], [3.814, 4.537, 5.571], [7.954, 9.23, 9.896], [6.6, 0.882, 9.692], [5.002, 1.686, 6.106], [2.759, 5.348, 6.534], [5.724, 2.92, 5.36], [5.102, 2.962, 9.985], [4.153, 9.738, 13.556], [4.78, 0.689, 13.947], [6.542, 8.482, 12.802], [5.546, 8.904, 10.267], [7.448, 3.324, 8.882], [8.024, 5.43, 11.105], [1.737, 1.59, 7.953], [3.822, 1.829, 13.304], [8.158, 5.497, 5.746], [0.932, 2.723, 5.633], [3.029, 6.828, 5.952], [8.93, 5.15, 9.787], [9.03, 9.254, 11.161], [9.995, 9.21, 8.636], [10.26, 8.8, 10.206], [3.321, 3.303, 12.945], [6.322, 9.556, 6.15], [4.019, 7.942, 6.568], [8.679, 4.283, 8.424], [7.137, 6.794, 10.98], [8.992, 5.289, 12.402], [1.177, 5.092, 6.433], [6.14, 9.698, 7.768], [0.122, 8.522, 5.588], [3.13, 2.883, 16.95], [4.744, 5.787, 8.43], [5.435, 4.437, 5.815], [9.903, 0.354, 8.686], [5.937, 7.816, 11.405], [5.652, 0.36, 5.49], [0.051, 3.935, 6.21], [6.903, 4.278, 11.384], [9.838, 3.474, 7.605], [5.103, 5.56, 9.964], [8.956, 8.503, 7.624], [1.181, 0.967, 10.662], [0.821, 2.489, 11.239], [6.193, 2.282, 9.001], [4.578, 7.365, 8.004], [5.369, 8.294, 5.736], [9.338, 4.465, 5.257], [7.969, 8.296, 13.625], [8.583, 6.984, 5.346], [2.973, 9.179, 6.477], [0.294, 2.902, 9.735], [1.333, 9.26, 6.434], [5.412, 1.902, 7.651], [4.429, 4.216, 12.208], [9.041, 8.372, 6.002], [6.208, 0.876, 13.178], [1.845, 1.586, 6.333], [9.018, 8.17, 12.381], [5.596, 4.886, 7.377], [5.355, 4.245, 10.914], [6.538, 9.811, 9.349], [3.397, 1.702, 5.923], [8.767, 0.209, 11.859], [3.217, 5.222, 8.116], [0.969, 8.95, 7.991], [6.674, 5.241, 5.116], [6.67, 7.828, 24.14], [8.989, 9.832, 17.313], [10.626, 6.089, 24.514], [7.592, 4.423, 14.468], [8.22, 9.398, 19.116], [4.328, 2.472, 20.799], [2.568, 9.585, 24.561], [5.373, 9.577, 24.51], [2.887, 4.33, 22.737], [0.168, 4.341, 22.55], [4.261, 9.613, 20.713], [6.856, 2.637, 20.802], [2.569, 6.08, 24.555], [8.143, 0.831, 22.749], [6.669, 0.828, 24.137], [7.815, 9.582, 24.566], [0.49, 4.313, 20.49], [0.174, 0.832, 22.553], [4.788, 0.944, 15.555], [10.619, 2.593, 24.504], [2.893, 0.83, 22.746], [1.564, 6.057, 20.73], [5.424, 7.822, 22.552], [8.146, 7.835, 22.756], [2.913, 9.397, 19.218], [1.812, 7.722, 18.903], [6.277, 9.8, 17.618], [5.416, 4.327, 22.544], [2.563, 2.584, 24.556], [10.061, 1.253, 18.693], [5.88, 0.918, 20.425], [9.46, 7.712, 18.976], [3.083, 2.642, 19.15], [0.176, 7.846, 22.561], [1.849, 4.288, 18.925], [8.14, 4.336, 22.744], [4.007, 6.079, 23.027], [7.81, 2.582, 24.555], [9.258, 6.085, 23.04], [1.419, 4.334, 24.133], [2.948, 5.974, 19.223], [5.422, 0.824, 22.549], [9.501, 9.658, 20.745], [5.372, 6.073, 24.506], [5.694, 7.777, 20.5], [8.739, 2.836, 17.281], [0.361, 7.772, 20.43], [8.279, 6.015, 19.182], [5.368, 2.58, 24.502], [5.392, 8.593, 15.422], [4.256, 6.096, 20.892], [1.425, 7.835, 24.144], [1.42, 0.834, 24.138], [1.489, 9.524, 20.668], [4.009, 9.581, 23.032], [7.815, 6.078, 24.564], [9.253, 2.585, 23.03], [5.011, 1.452, 18.441], [10.625, 9.593, 24.524], [4.003, 2.581, 23.026], [6.896, 7.759, 18.688], [7.078, 4.325, 18.964], [6.756, 9.517, 20.624], [8.382, 2.776, 19.302], [6.843, 6.124, 20.686], [6.665, 4.329, 24.132], [0.554, 0.854, 20.408], [9.262, 9.585, 23.044], [2.894, 7.833, 22.748], [5.695, 4.342, 20.439], [9.62, 2.563, 20.923], [9.513, 6.113, 20.941], [2.884, 7.392, 14.383], [2.994, 4.102, 14.347], [5.281, 8.301, 17.248], [8.53, 2.087, 13.981], [3.686, 4.278, 16.063], [3.073, 5.686, 16.898], [10.086, 2.837, 12.195], [9.624, 4.474, 19.068], [1.647, 2.559, 20.674], [6.9, 5.717, 15.573], [8.214, 9.704, 14.374], [7.909, 0.604, 13.37], [8.021, 5.722, 16.919], [3.708, 9.197, 17.245], [4.516, 7.333, 12.03], [5.855, 0.938, 16.953], [5.426, 6.341, 14.338], [10.416, 1.162, 15.685], [7.888, 7.098, 14.69], [7.518, 0.904, 19.109], [4.423, 7.864, 13.875], [7.367, 1.14, 16.137], [4.392, 7.619, 18.9], [5.642, 6.542, 16.817], [9.215, 1.116, 16.894], [10.395, 4.179, 14.637], [9.172, 3.777, 13.555], [2.249, 0.764, 18.963], [4.345, 4.372, 18.96], [5.489, 4.21, 15.972]]}, "run_times": ["melt and quench of 2 cells with the learned potential PET-MAD, 64 runs (174 atoms): 2,269 to 6,109 s each on 4 vCPUs (AMD EPYC, Intel Xeon).", "r²SCAN relaxation, 127 runs (174 atoms): 127 to 1,361 s each on 16 vCPUs (AMD EPYC, Intel Xeon).", "HSE06 single point, 4 runs (174 atoms): 421 to 807 s each on 16 vCPUs (AMD EPYC, Intel Xeon)."]}